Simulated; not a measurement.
{"formula": "Ba2SrLaSe4", "space_group": "P2/m", "property": "orbital make-up of the electronic states", "method": {"name": "r²SCAN+rVV10, with Löwdin's projections of the states", "program": "our DFT code", "known_error": "In our tests on 61 crystals, our DFT code and VASP agreed within 0.05 eV on a centre and 1 point on a share nine times in ten, but another choice of orbitals often changes a share by 10 to 60% of itself, and typically moves a centre by 0.1 eV, or by 0.3 for an early metal's d and 0.7 for a metal's p."}, "notes": ["Our DFT code projects the states on free atoms' orbitals, made orthogonal by Löwdin's method, and our own script averages over energy, so counts and shares are approximate.", "A shell's centre is the mean energy of the middle 80% of its filled states, over all its element's atoms, and its marks are the means around their 10% and 90% points. Its count includes its share of the bonds, so a formally empty shell has one too.", "Energies are from the Fermi level, and states are counted down to −12 eV, or −17 for Ba 5p, La 5d and Se 4p. A shell may have gaps between its marks, so its centre is a mean and needn't be a level. Weight in a distant band can pull a mark far out, and the centre too.", "Densities of states are of both spins, and are converged to about 5%, except beside narrow peaks and in dips. Those at the Fermi level are averaged over about 0.1 eV, so beside a steep edge they take in its tail.", "The rest of the states lies in shells that aren't named, such as most elements' outer s, or in no orbital, as between the atoms. Most metals' empty p shells aren't projected on, so their neighbours' counts and shares take in part of that weight.", "The empty d shells of Ba and Sr are projected on for the shares, and not for the counts.", "The d shells of Ba, Sr and La are wide enough to take in part of the neighbours' states, so their weight in the filled states and at the Fermi level can be too high.", "The f shell of La is empty in the free atom, so its count is mixed in from other states, and its weight in the filled states and at the Fermi level depends much on the projection.", "These states are calculated without spin–orbit coupling, which would split Ba 5p and Se 4p."], "structure": {"cell": {"a": 7.751, "b": 4.47, "c": 7.855, "beta": 109.19}, "sites": [["Ba", "1a", 0, 0, 0], ["Ba", "1e", 0.5, 0.5, 0], ["Sr", "1f", 0, 0.5, 0.5], ["La", "1g", 0.5, 0, 0.5], ["Se", "2m", 0.2488, 0, 0.7308], ["Se", "2n", 0.2607, 0.5, 0.2708]], "relaxed_in": "r²SCAN+rVV10", "starting_structure": "a calculated one from the Alexandria database"}, "values": {"filled_shells": {"Ba 5p": {"electrons_per_atom": 6.0, "centre_eV": -14.46, "lower_mark_eV": -15.1, "upper_mark_eV": -13.3}, "La 5d": {"electrons_per_atom": 2.0, "centre_eV": null, "lower_mark_eV": null, "upper_mark_eV": -0.2}, "La 4f": {"electrons_per_atom": 0.2, "centre_eV": -3.18, "lower_mark_eV": -4.1, "upper_mark_eV": -0.4}, "Se 4p": {"electrons_per_atom": 5.2, "centre_eV": -3.86, "lower_mark_eV": -4.7, "upper_mark_eV": -3.3}}, "states_at_the_fermi_level_per_eV_per_atom": 0.27, "mean_states_per_eV_per_atom_in_ranges_from_the_fermi_level": {"−1.5 to 0 eV": 0.083, "−0.3 to 0 eV": 0.24, "0 to 0.3 eV": 0.37, "0 to 1.5 eV": 1.47}, "shares_at_the_fermi_level_percent": {"Ba 5d": 41, "La 5d": 34, "Sr 4d": 10, "Se 4p": 6, "La 4f": 5, "the rest": 4}, "states_at_the_fermi_level_per_eV_per_atom_of_its_element": {"Ba 5d": 0.44, "Sr 4d": 0.22, "La 5d": 0.75, "La 4f": 0.11, "Se 4p": 0.03}}, "ground_state": {"method": "r²SCAN+rVV10", "program": "our DFT code", "energy_above_hull_meV_per_atom": 26, "magnetic_order": "none"}, "notes_on_the_results": {"notes": ["Part of La 5d lies far down, among the s bands, which pull its lower mark down to −10.9 eV, and can pull its centre too, which comes out at −3.88 eV, so neither is given as a value.", "Within 1.5 eV of the Fermi level the density of states, per eV and atom and averaged over about 0.1 eV, is highest (4.98) at +1.25 eV. It stays above half of that from +1.07 to +1.38 eV. Unaveraged, it is under 0.002, as in a gap or a very light band, from about −2.83 to −0.78 eV."]}, "run_times": {"this_property": ["Our DFT code, r²SCAN+rVV10 single point with density of states, 2 runs (8 atoms, 200 k-points, 1,215-point k-mesh for the density of states): 40 to 43 s each on 16 vCPUs (AMD EPYC).", "Of these, the runs added for the analysis of the shells (methods run: r²SCAN+rVV10) used 11 vCPU-minutes.", "Of these, the runs added for the analysis of the Fermi level (methods run: r²SCAN+rVV10) used 11 vCPU-minutes.", "A calculation may also rest on runs that weren't added for it."]}}